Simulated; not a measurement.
{"formula": "Ca4GdO(BO3)3", "space_group": "Cm", "property": "relaxed structure and ground state", "method": {"name": "rev-vdW-DF2", "program": "VASP 6.6.1", "in_general": "The crystal is relaxed with density functional theory in VASP, a plane-wave PAW code, using rev-vdW-DF2, a nonlocal van der Waals functional, with spin. DFT starts from a learned potential's guess (PET-MAD or PET-OMat) where that lies near the starting structure, and from the starting structure too where the guess goes far. A few collinear magnetic orders are tried wherever a moment survives, and the relaxation keeps the starting symmetry unless such an order lowers it. All this is at 0 K, for perfectly ordered crystals, without zero-point energy, spin–orbit coupling or a Hubbard U. VASP gives the energies, forces and stresses, and our own optimiser moves the atoms and the cell, with the stress corrected for the finite cutoff."}, "caution": "Some of these results are doubtful; see the notes after them.", "structure": {"cell": {"a": 8.08, "b": 16.033, "c": 3.547, "beta": 101.17}, "sites": [["Ca", "4b", 0, 0.1127, 0], ["Ca", "4b", 0.1227, 0.3172, 0.3282], ["Gd", "2a", 0.3593, 0, 0.6717], ["B", "2a", 0.7339, 0, 0.3729], ["B", "4b", 0.3095, 0.1945, 0.755], ["O", "2a", 0.1845, 0, 0.0913], ["O", "2a", 0.5589, 0, 0.2735], ["O", "4b", 0.1512, 0.1722, 0.5567], ["O", "4b", 0.32, 0.425, 0.4222], ["O", "4b", 0.3285, 0.2691, 0.9527], ["O", "4b", 0.4479, 0.1427, 0.7515]], "relaxed_in": "rev-vdW-DF2", "starting_structure": "a measured one from the Crystallography Open Database", "before_relaxation": {"space_group": "Cm", "cell": {"a": 8.078, "b": 15.981, "c": 3.552, "beta": 101.26}, "sites": [["Ca", "4b", 0, 0.1127, 0], ["Ca", "4b", 0.1203, 0.3184, 0.3258], ["Gd", "2a", 0.3585, 0, 0.6737], ["B", "2a", 0.7347, 0, 0.3748], ["B", "4b", 0.3076, 0.1944, 0.7556], ["O", "2a", 0.1844, 0, 0.0949], ["O", "2a", 0.5609, 0, 0.2824], ["O", "4b", 0.151, 0.1724, 0.5591], ["O", "4b", 0.3196, 0.4254, 0.4227], ["O", "4b", 0.3275, 0.2684, 0.951], ["O", "4b", 0.4447, 0.143, 0.7518]]}}, "values": {"volume_Å3_per_atom": 12.52, "density_g_per_cm3": 3.76, "formation_energy_eV_per_atom": -3.153, "band_gap_eV": 3.34, "least_direct_gap_eV": 3.34, "magnetic_order": "ferromagnetic", "net_spin_moment_μB_per_formula_unit": 7.0, "largest_atomic_spin_moment_μB": 6.78}, "measured": ["Measured at an unlisted temperature: a = 8.078 Å, b = 15.981 Å, c = 3.552 Å and β = 101.26° (Mougel et al., Journal of Materials Chemistry, 1998; COD 7209446). The relaxed volume is 0.2% larger. In the measured cell, the relaxed fractional coordinates put every atom within 0.04 Å of its measured place."], "notes_on_the_results": {"notes": ["Relaxed Ca₄GdO(BO₃)₃: space group Cm, 18 atoms in the primitive cell, 12.52 Å³ per atom, 3.76 g/cm³", "Neighbours: Ca1 has 6 O at 2.32 to 2.37 Å [CaO₆ octahedron, angles 80 to 101°]. Ca2 has 7 O at 2.33 to 2.85 Å [1 more O at 2.97 Å]. Gd has 6 O at 2.24 to 2.41 Å [GdO₆ octahedron, angles 76 to 104°; 2 more O at 3.22 Å]. B1 and B2 have 3 O at 1.38 to 1.39 Å. O1 has 2 Gd at 2.24 and 2.26 Å and 2 Ca at 2.32 Å. O2 has 1 B at 1.39 Å and 2 Gd at 2.34 and 2.41 Å. O3 and O4 have 1 B at 1.38 Å and 3 Ca at 2.32 to 2.46 Å. O5 has 1 B at 1.38 Å and 4 Ca at 2.33 to 2.85 Å. O6 has 1 B at 1.39 Å, 2 Ca at 2.34 Å and 1 Gd at 2.40 Å. The shortest Ca–B distance is 2.75 Å, Ca–Ca 3.55 Å, Gd–Gd 3.55 Å and Ca–Gd 3.79 Å.", "Formation energy: −3.153 eV per atom, from fcc Ca (space group Fm-3m), hcp Gd (space group P6_3/mmc, antiferromagnetic in rev-vdW-DF2, unlike the real metal), α-rhombohedral B (space group R-3m) and O₂ molecules.", "Magnetism: undecided, since the lowest states are too close to rank with confidence. One has opposed spins and no net moment, and the results here are for another, which is ferromagnetic, with a net moment of 7.00 μB per formula unit (μ₀M = 0.362 T). The moments within atomic spheres, whose radii are about 0.4 of each atom's shortest bond and so grow with it, are Gd 6.78 μB.", "No state is clearly lower than this one, of those found from seven collinear starts. On the structure relaxed from parallel spins, rougher runs with fewer k-points give the states these energies in meV per Gd, by the share of Gd–Gd pairs that are opposed: half at 3.55 Å, all at 8.08 Å and half at 8.98 Å, −7.5; all at 3.55 Å, all at 8.08 Å and half at 8.98 Å, −4.4; all at 3.55 Å, none at 8.08 Å and none at 8.98 Å, −3.9; all at 3.55 Å, none at 8.08 Å and all at 8.98 Å, −2.3; parallel, 0. With the full k-points, and relaxed only where that promised a gain, the best other state lies 3.7 meV per Gd lower. That is within these runs' error, and here parallel spins are shown. The list leaves out further states, from −2.2 up.", "By our own fit to the orders' energies, the couplings compete. So a non-collinear order, which this search leaves out, is likely to be lower.", "Band gap (rev-vdW-DF2): 3.34 eV, direct, at Γ. Both edges belong to the minority spin."]}, "run_times": {"this_calculation": ["VASP, rev-vdW-DF2 single point, 16 runs (spin-polarised): from 62 s (18 atoms, 32 k-points, light settings) to 40 min (72 atoms, 36 k-points) on 32 vCPUs, summing to 2.2 h.", "The learned potential PET-OMat, finite-difference Hessian to precondition DFT's relaxation (18 atoms): 13 s on 4 vCPUs (AMD EPYC).", "VASP, rev-vdW-DF2 relaxation (18 atoms, 24 k-points, spin-polarised, 3 steps): 3.3 min on 32 vCPUs (Intel Xeon).", "VASP, rev-vdW-DF2 single point with band energies (18 atoms, 144 k-points, bands at 99 k-points, spin-polarised): 9.3 min on 32 vCPUs (Intel Xeon).", "Together these used 76 vCPU-hours."]}}